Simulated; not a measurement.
{"property": "XPS core-level shifts at a defect", "host": "zinc-blende InP", "formula": "InP", "space_group": "F-43m", "defect": "Mg on a site of In next to O on a site of P", "symbol": "Mg_In–O_P(0)", "charge": 0, "series": ["Core-level shifts of Mg in zinc-blende InP", "Core-level shifts of O in zinc-blende InP", "Core-level shifts of the host's atoms around a guest on a site of In next to O on a site of P in zinc-blende InP"], "method": "Every value is calculated by DFT, and not measured, in the plane-wave PAW program VASP 6.6.1. The cell has 216 sites, on a lattice from r²SCAN in our DFT code, with one mean-value k-point, a cutoff of 410 eV and the PAW files In, Mg_GW, O and P_GW. The start is the lowest state of this charge in an earlier search of many sites, shapes and spins, in r²SCAN and HSE06. Its relaxation is in the meta-GGA r²SCAN, as a closed shell. That state's bonds, charges and core levels are used to choose at most three atoms, within 5.5 Å of the defect. On that structure, r²SCAN, the screened hybrid HSE06 and the GGA PBEsol give each one's binding energy as the difference of two total energies (ΔSCF), without and with a whole core hole. Its electron leaves the cell, the valence electrons relax, and the atoms and the other core electrons are held. The hole has no spin, and there is no spin–orbit coupling. Such an energy holds a constant of the PAW file, so only its shift is given, from a reference in the same supercell. Our own code aligns each cell with the perfect one by its far atoms' core levels, and takes out the potential of a charged defect's images, as Kumagai and Oba's point charges (Phys. Rev. B 89, 195205) in the crystal's calculated static permittivity. Bader charges are from critic2, with the smooth valence density summed in the whole density's basins, so they can differ from all-electron ones. The warm-ups start from neutral atoms' density, which in a charged cell draws a harmless warning from VASP's mixer (BRMIX).", "definitions": "A positive shift is to a higher binding energy. It's that between two peaks of one sample, with one Fermi level, in the limit of few defects. A defect that moves the Fermi level also moves all the peaks together, which isn't counted. A charged defect's own potential is counted, with no screening by free carriers or by a nearby defect of the other sign. The initial-state part is from the Kohn–Sham core level in the ground state, and the screening part is the rest, which is negative where the electrons screen the hole better than at the reference. The final state is the one that an SCF with a closed shell reached, and there are no satellites, widths or intensities. Few atoms lie beside a dilute defect, so a shift doesn't show that its peak could be seen. A small v is a vacancy.", "lab_check": "This method missed its lab check, whose mark was a mean miss of 25%. On 36 shifts of a host's atom with one or two known bonds changed, r²SCAN's mean miss was 0.63 eV, or 56% of the measured shifts' mean size (59% in HSE06 and 52% in PBEsol). Of the 34 that were measured at 0.3 eV or more, it gave 33 the right sign and 1 almost no shift, but it gave the smaller shift of Si–H in silicon the wrong sign. All are lines of O, C, Si, Ge or As, so no metal's line was checked, and none was measured at a lone defect in a bulk crystal. They are of the same bond at a surface, at an interface or in a film, where its strain, screening and charge differ. Our shift was too large in 13 of the 14 where our defect was charged (mostly O–H), and too small in 15 of the 22 where it was neutral. On 6 shifts between two forms of a guest, mostly in heavily doped or implanted samples, r²SCAN's mean miss was 2.55 eV (89%), with every sign right. Most of that miss is from two shifts in SiO₂ between forms of opposite charge, which it made about 2.5 times too large.", "known_error": "In our tests in r²SCAN, a cell about twice as large moved 35 shifts at 16 charged defects by a mean 0.02 eV (1.5% of their mean size) and at most 0.08, and 12 shifts at 6 neutral ones by a mean 0.04 eV (6%) and at most 0.15, at a deep defect in silicon. A cutoff of 600 eV with harder PAW files for the light elements moved 20 shifts by a mean 0.01 eV (0.7%). Like atoms' core levels in the perfect cells differ by up to 0.04 eV, and mostly by under 0.01, so a shift of under 0.1 eV means little. Searching 61 defects again, with three times the random moves, found a lower state at 7 of their 183 stable charges (4%).", "notes": ["With one k-point, atoms that should be alike beside a deep defect in silicon can differ in their places and shifts, and the most shifted of them is the one given. This host's narrow gap probably gives it the same error.", "In our test on one pair of gas molecules, the frozen core of this PAW file for Mg made the Mg 2p shift 13% larger than all-electron ΔSCF's in PySCF.", "In our tests on a few gas molecules, the frozen core of this PAW file for P made P 2p shifts about 8% larger than all-electron ΔSCF's in PySCF."], "lines": [{"line": "Mg 2p", "atom": "Mg1", "which": "the defect's own Mg", "neighbours_in_r²SCAN": "1 O at 2.09 Å and 3 P at 2.57 Å", "Bader_charge_in_r²SCAN_e": 1.59, "against": "the line of Mg_In(-1) in the same crystal", "shift_eV": {"r²SCAN": 1.05, "HSE06": 1.1, "PBEsol": 0.98}, "agreement_between_methods": "The three methods agree on the sign. They span 0.12 eV, or 12% of their mean size.", "parts_in_r²SCAN_eV": {"initial_state": 0.87, "screening": 0.18}, "alignment_and_images_included_in_r²SCAN_eV": 0.14, "reference_sites_in_r²SCAN": [{"neighbours": "4 P at 2.51 Å", "Bader_charge_e": 1.55}]}, {"line": "O 1s", "atom": "O2", "which": "the defect's own O", "neighbours_in_r²SCAN": "1 Mg at 2.09 Å and 3 In at 2.33 Å", "Bader_charge_in_r²SCAN_e": -1.27, "against": "the line of O_P(+1) in the same crystal", "shift_eV": {"r²SCAN": -0.17, "HSE06": -0.2, "PBEsol": -0.18}, "agreement_between_methods": "The three methods agree on the sign. They span 0.03 eV, or 16% of their mean size.", "parts_in_r²SCAN_eV": {"initial_state": -0.42, "screening": 0.25}, "alignment_and_images_included_in_r²SCAN_eV": -0.19, "reference_sites_in_r²SCAN": [{"neighbours": "4 In at 2.34 Å", "Bader_charge_e": -1.14}]}, {"line": "P 2p", "atom": "P8", "which": "the P whose bonds the defect changes most, or one of several such, which is on or near a site of its own, 2.6 Å from the nearest part of the defect", "neighbours_in_r²SCAN": "3 In at 2.53 to 2.56 Å and 1 Mg at 2.57 Å", "Bader_charge_in_r²SCAN_e": -1.03, "against": "the line of P in the perfect crystal", "shift_eV": {"r²SCAN": -0.36, "HSE06": -0.38, "PBEsol": -0.34}, "agreement_between_methods": "The three methods agree on the sign. They span 0.04 eV, or 11% of their mean size.", "parts_in_r²SCAN_eV": {"initial_state": -0.42, "screening": 0.06}, "alignment_and_images_included_in_r²SCAN_eV": -0.05, "reference_sites_in_r²SCAN": [{"neighbours": "4 In at 2.56 Å", "Bader_charge_e": -0.82}]}], "structure_in_r²SCAN": {"shape": "One Mg lies 0.49 Å from a 4-fold site of In, with 1 O at 2.09 Å and 3 P at 2.57 Å. One O lies on a 4-fold site of P, with 1 Mg at 2.09 Å and 3 In at 2.33 Å. Those two atoms are 2.09 Å apart.", "largest_force_eV_per_Å": 0.02, "triplet_above_the_closed_shell_at_this_structure_and_k_point_eV": 1.32, "nearest_and_most_shifted_atoms": {"columns": "atom, x, y and z (Å from the defect's middle), Bader charge (e), and initial-state shift (eV; In 3d, Mg 2p, O 1s and P 2p) from its own site in the perfect crystal, or for one of the defect's own atoms from its reference. The initial-state shifts of In are rough here, with the d shell frozen, which has moved them by up to 0.6 eV, or more than their size", "rows": ["Mg1 0.605 0.604 -0.604 +1.59 +0.87", "O2 -0.605 -0.604 0.604 -1.27 -0.42", "In3 0.755 -1.943 1.943 +0.95 +0.72", "In4 -1.946 -1.943 -0.758 +0.95 +0.72", "In5 -1.946 0.758 1.943 +0.95 +0.72", "P6 2.232 2.236 0.528 -1.03 -0.42", "P7 2.232 -0.528 -2.236 -1.03 -0.42", "P8 -0.528 2.234 -2.234 -1.03 -0.42", "P9 -0.607 -3.482 3.482 -0.83 +0.13", "P10 -3.484 -0.605 3.482 -0.83 +0.13", "P11 -3.484 -3.482 0.605 -0.83 +0.13", "P12 2.303 -3.465 0.568 -0.83 +0.08", "P13 2.303 -0.568 3.465 -0.83 +0.08", "P14 -0.571 2.306 3.466 -0.83 +0.08", "P15 -0.571 -3.466 -2.306 -0.83 +0.08", "P16 -3.468 2.306 0.568 -0.83 +0.07", "In17 0.939 3.816 2.026 +0.81 -0.14", "In18 0.939 -2.026 -3.816 +0.81 -0.14"]}, "references": {"Mg_In(-1)": "One Mg lies on a 4-fold site of In, with 4 P at 2.51 Å.", "O_P(+1)": "One O lies on a 4-fold site of P, with 4 In at 2.34 Å."}, "primitive_cell_Å": ["2.9534 -2.9534 0.0000", "-2.9534 0.0000 -2.9533", "2.9534 2.9534 0.0000"], "supercell_matrix": [[-3, -6, -3], [-3, 0, 3], [-3, 0, -3]], "nearest_image_Å": 17.7}, "run_times": ["r²SCAN relaxation in VASP, with core levels and a triplet's single point, 3 runs (216 atoms): 2,052 to 2,936 s each on 16 vCPUs (AMD EPYC, Intel Xeon).", "r²SCAN relaxation of the perfect cell in VASP, with core levels (216 atoms): 463 s on 16 vCPUs (Intel Xeon).", "r²SCAN single point in VASP, and its Bader charges in critic2, 4 runs (216 atoms): 436 to 673 s each on 16 vCPUs (AMD EPYC, Intel Xeon).", "r²SCAN single points without a core hole and with each, in VASP, from a semilocal warm-up, 4 runs (216 atoms): 952 to 2,589 s each on 16 vCPUs (AMD EPYC, Intel Xeon).", "HSE06 single point without a core hole, in VASP, from a semilocal warm-up, 4 runs (216 atoms): 1,694 to 4,137 s each on 16 vCPUs (AMD EPYC, Intel Xeon).", "HSE06 single point with a core hole, in VASP, from a semilocal warm-up, 6 runs (216 atoms): 1,970 to 2,840 s each on 16 vCPUs (AMD EPYC, Intel Xeon).", "PBEsol single points without a core hole and with each, in VASP, from a semilocal warm-up, 4 runs (216 atoms): 555 to 1,282 s each on 16 vCPUs (AMD EPYC, Intel Xeon).", "PBEsol single point without a core hole, in VASP, from a semilocal warm-up (216 atoms): 196 s on 16 vCPUs (Intel Xeon)."]}